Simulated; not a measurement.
{"step": "AlH2F* → AlHF* + H*", "face": "RhAl(110)", "about": "Part of a network of reactions for the thermal atomic layer deposition of RhAl on itself. The slab was cut from the crystal at rev-vdW-DF2's lattice (a = 2.990 Å), and is 6.4 Å thick, with its lowest 50% of atoms held and Al and Rh outermost. In rev-vdW-DF2 it had the lowest surface energy of 8 endings of 5 low-index faces that aren't polar, each in its smallest cell, at chemical potentials midway between those of the film's equilibria with its two neighbouring solids. In rev-vdW-DF2's tests of this slab with Cl, CO and an adatom, a finer k-mesh than the energies' moved an energy of adsorption by up to 0.04 eV (2.3%), a wider cell (where the site was the same) by 0.009 eV (0.5%), and more held layers by 0.06 eV (3.7%), where the percentages are of those energies' mean size.", "method": "Plane-wave PAW DFT in our DFT code. rev-vdW-DF2 made the structures and vibrations, from starts that learned potentials proposed, and r²SCAN+rVV10, optB88-vdW and RPBE are single points on those structures. optB88-vdW is close kin to rev-vdW-DF2, so their agreement shows little, and RPBE has no dispersion, so it binds large fragments too weakly. A star marks what is adsorbed. Each fragment is alone in its cell on a clean face, where a film that grows is crowded and rough. Energies are electronic, with no zero-point energy unless they say so. The slab is Al32Rh32, with its lowest 32 atoms held, in a cell of 1.01 nm² by 22.5 Å, with a dipole correction. Its k-mesh is 2×2 shifted for structures and 3×3 for energies, which are extrapolated from a Gaussian smearing of 0.2 eV. Each energy had a search for lower electronic states. rev-vdW-DF2's also tested for a magnet, and the other methods have spin only where it found one. Wavenumbers are with the slab held still, so by the reduced mass the stretch of a bond to one of its atoms is too low, by up to about half where that atom is much the lighter. Reactants and products are each at their lowest found, and apart, from runs that aren't among those timed here. Free molecules and solids were relaxed in rev-vdW-DF2 too, in cells and meshes of their own, and each method has one cutoff for them and the slab. Atoms count as bonded within 1.22 times the sum of their covalent radii plus 0.1 Å, and hollows of different stacking aren't told apart.", "search": "The learned potential PET-MAD began 18 scans and 40 guesses with the bonds half made, and refined the lowest, which it also tried at 24 other places. Another learned potential climbed from 32 copies of the lowest tops. DFT tried 1 of the lowest paths, and a lower one may exist. Moves between sites and conformers are taken to be faster than the step. One calculator jumped between all these structures, which is the likely cause of any warning on its trajectory's energy.", "known_errors": ["Against 15 barriers of small molecules on Ru, Rh, Ir and NiAl, derived from measurements (three are those of functionals that match molecular beams, one of them RPBE), the mean absolute error was 0.41 eV (46% of the mean size) in rev-vdW-DF2, 0.50 (55%) in r²SCAN+rVV10, 0.35 (39%) in optB88-vdW and 0.16 (18%) in RPBE. On average rev-vdW-DF2 put the 7 from the gas 0.56 eV (77%) too low, the 5 splittings on the surface 0.29 eV (31%) too low and the 3 recombinations 0.28 eV (22%) too high. In rev-vdW-DF2, 29 differences between them of over 0.2 eV (0.87 on average) were 58% off, and 86% had the right sign. So rev-vdW-DF2 missed our pass mark (0.2 eV and 25%, with differences under 50% off and 85% right in sign). RPBE met it. Trends between faces are barely tested. No measured case had a halogen, a precursor or a large ligand, or was on Mo or a silicide.", "In all 26 whole reactions that were checked against tabulated enthalpies (of metal halides, carbonyls and RuO₄), all four methods put the way from the gaseous precursor to the film too far uphill, by a mean 1.6 to 1.9 eV a molecule (47% to 57% of the mean size). Their spread doesn't show this error, and how it's shared among the steps is unknown.", "A random 162 steps were searched again on PET-MAD alone, about three times as hard and from another seed. In rev-vdW-DF2 its top was over 0.1 eV lower (about 14% of a typical barrier) in 24, and that much higher in 11. Only 10 of the lower ones were converged saddles that lead to the products, and those were at most 0.5 eV lower.", "As a test of the program alone, VASP made r²SCAN+rVV10 single points on the same structures for 1099 steps of smaller fragments without spin. Its barriers differed from our DFT code's by a mean 0.004 eV (0.6% of their mean size), and by at most 0.03."], "outcome": "The top is a saddle that was converged on DFT's forces, with a negative curvature along its mode. DFT relaxations from its two sides gave the structures before and after it. Those could stop at 0.05 eV/Å, so either may be a shelf and no true minimum.", "top_above_the_reactants_eV": {"rev-vdW-DF2": 0.02, "r²SCAN+rVV10": 0.02, "optB88-vdW": 0.02, "RPBE": 0.02, "range": "0.00 eV, of values near zero (0.00 eV without RPBE)"}, "top_above_the_free_molecule_eV": {"rev-vdW-DF2": -3.05, "r²SCAN+rVV10": -3.56, "optB88-vdW": -2.84, "RPBE": -2.56, "range": "1.00 eV, 33% of their mean size (0.72 eV without RPBE)", "signs": "agree"}, "reaction_energy_eV": {"rev-vdW-DF2": -0.17, "r²SCAN+rVV10": -0.14, "optB88-vdW": -0.16, "RPBE": -0.14, "range": "0.03 eV, 20% of their mean size (0.03 eV without RPBE)", "signs": "agree"}, "rates": {"about": "By transition-state theory, at kT/h over the highest in free energy of the top and the two sides, with no tunnelling, diffusion or count of equivalent paths. Where two fragments meet, a constant is per site, and is to be multiplied by both coverages. The adsorbate's atoms vibrate harmonically on a rigid slab, with imaginary modes and those under 50 cm⁻¹ raised to that, which understates the entropy of what is loosely bound.", "°C": [200, 300, 400], "forward": {"rev-vdW-DF2_zero_point_change_to_the_top_eV": -0.03, "rev-vdW-DF2_prefactor_over_the_top_at_300_°C_per_s": "6.6e+12", "log10_rate_constant_per_s": {"rev-vdW-DF2": [12.9, 12.9, 13.0], "r²SCAN+rVV10": [12.8, 12.9, 12.9], "optB88-vdW": [12.9, 12.9, 12.9], "RPBE": [12.9, 12.9, 12.9], "range": [0.1, 0.0, 0.1], "range_without_RPBE": [0.1, 0.0, 0.1]}}, "backward": {"rev-vdW-DF2_zero_point_change_to_the_top_eV": -0.02, "rev-vdW-DF2_prefactor_over_the_top_at_300_°C_per_s": "1.4e+13", "log10_rate_constant_per_s": {"rev-vdW-DF2": [11.4, 11.7, 12.0], "r²SCAN+rVV10": [11.6, 11.9, 12.1], "optB88-vdW": [11.4, 11.8, 12.0], "RPBE": [11.5, 11.9, 12.1], "range": [0.2, 0.2, 0.1], "range_without_RPBE": [0.2, 0.2, 0.1]}}, "from_the_gas": {"about": "Of an ideal gas that is trapped at every collision, and then either leaves or takes this step, on 15 sites a nm².", "collisions_per_site_and_s_at_10_Pa": [12000.0, 11000.0, 9800.0], "log10_chance_per_collision": {"rev-vdW-DF2": [0.0, 0.0, 0.0], "r²SCAN+rVV10": [0.0, 0.0, 0.0], "optB88-vdW": [0.0, 0.0, 0.0], "RPBE": [0.0, 0.0, 0.0], "range": [0.0, 0.0, 0.0], "range_without_RPBE": [0.0, 0.0, 0.0]}}}, "in_rev-vdW-DF2": {"apart": {"AlH2F*": "Al to 2 Al and 2 Rh; H to 1 Rh (×2)", "AlHF*": "Al to 2 Al and 2 Rh; H to 1 Rh", "H*": "H to 1 Al and 2 Rh"}, "along_the_path": {"before": {"eV_against_the_top_on_the_structures_mesh": -0.02, "parting_Al1–H4_Å": 2.01, "bonded": "Al to 2 Al and 2 Rh; H to 1 Rh (×2)"}, "top": {"eV_against_the_top_on_the_structures_mesh": 0.0, "parting_Al1–H4_Å": 2.39, "bonded": "Al to 2 Al and 2 Rh; H to 1 Rh (×2)"}, "after": {"eV_against_the_top_on_the_structures_mesh": -0.13, "parting_Al1–H4_Å": 3.11, "bonded": "Al to 2 Al and 2 Rh; H to 1 Rh; H to 2 Rh"}}, "at_the_top": {"bonds_to_the_slab_Å": {"Al1–Rh(s)": [2.39, 2.42], "Al1–Al(s)": [2.91, 2.96], "H3–Rh(s)": [1.65], "H4–Rh(s)": [1.65]}, "own_bonds_Å": {"Al1–F2": 1.65, "Al1–H3": 2.01}, "bader_charge_e": 0.69, "bader_charges_e": {"Al1": 2.02, "F2": -0.87, "H3": -0.28, "H4": -0.19}, "work_function_eV": {"clean": 5.05, "with_it": 5.31}, "d_band_centre_of_the_bonded_atoms_when_clean_eV": -1.61, "largest_move_of_a_slab_atom_Å": 0.19, "wavenumbers_cm-1": "309i 57 104 150 216 227 240 257 577 841 1728 1735", "structure_Å": "Al1 0.00 0.00 1.85; F2 0.02 0.07 3.50; H3 -1.20 -1.59 1.59; H4 1.01 2.12 1.37; Al(s) -1.84 1.27 -0.08; Al(s) 1.77 -1.28 -0.07; Rh(s) 0.86 1.23 -0.01; Rh(s) -0.92 -1.25 0.00"}}, "notes": ["No barrier was sought between the gas and its adsorbed state."], "doubts": ["Some of these results are doubtful; see the notes after them."], "notes_on_the_results": {"doubts": ["AlHF* is 0.53 eV higher in rev-vdW-DF2 in the lowest pose found with no bond past the usual limit."]}, "run_times": ["a search for a fragment's poses with the learned potential PET-MAD (68 atoms): 103 s on 16 vCPUs (AMD EPYC).", "a search for a step's saddles with the learned potential PET-MAD (68 atoms): 239 s on 16 vCPUs (AMD EPYC).", "rev-vdW-DF2 search for a saddle and its ends in our DFT code, with the learned potential PET-MAD choosing the steps (68 atoms): 141 s on 16 vCPUs (AMD EPYC).", "rev-vdW-DF2 relaxation of a slab in our DFT code (64 atoms): 21 s on 16 vCPUs (AMD EPYC).", "rev-vdW-DF2 single point on a slab in our DFT code, with a search for lower electronic states, 3 runs (64 to 68 atoms): 12 to 143 s each on 16 vCPUs (AMD EPYC).", "r²SCAN+rVV10 single point on a slab in our DFT code, with a search for lower electronic states, 2 runs (64 to 68 atoms): 55 to 240 s each on 16 vCPUs (AMD EPYC, Intel Xeon).", "optB88-vdW single point on a slab in our DFT code, with a search for lower electronic states, 2 runs (64 to 68 atoms): 19 to 32 s each on 16 vCPUs (AMD EPYC).", "RPBE single point on a slab in our DFT code, with a search for lower electronic states, 2 runs (64 to 68 atoms): 16 to 22 s each on 16 vCPUs (AMD EPYC).", "searches for saddles and their ends with a learned potential, and not DFT (68 atoms): 10 s on one shared H100.", "rev-vdW-DF2 force constants of an adsorbate by finite differences in our DFT code (68 atoms): 173 s on 16 vCPUs (AMD EPYC)."]}